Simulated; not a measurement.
{"title": "On bare monoclinic ZrO₂(-111), BBr₃ converts the oxide: one Zr atom leaves with Br ligands, and the rest of the reagent stays", "sort": "conversion", "process": "A model of a step in thermal atomic layer etching. Materials and reagents are varied systematically, so this pair needn't be a known or workable etch.", "surface": "bare monoclinic ZrO₂(-111). The reacting atom is one of the top Zr atoms, chosen for its low coordination. It starts with 6 O as neighbours.", "notation": "Each energy is that of its equation's right side less the left, so it's negative where energy is released. What isn't in square brackets is a gas.", "series": [{"series": "On oxides, BBr₃ converts the oxide: a metal atom leaves with Br ligands, and the rest of the reagent stays", "what_changes": "the surface", "here": "bare monoclinic ZrO₂(-111)"}], "method": {"slab": "The slab was cut from the bulk crystal, with 3 trilayers, of which the lowest is held. Its back is bare and relaxed. For this record DFT relaxed all but the 36 held atoms of the slab's 108 (Zr₃₆O₇₂), in a periodic cell of 11.97 by 12.18 Å at 114° (1.33 nm²) that is 27.5 Å high.", "dft": "Plane-wave PAW DFT in our DFT code, with a cutoff of 570 eV (around which the plane waves fade out), the Γ point alone, Gaussian smearing of 0.02 eV and a dipole correction. Each gas is one molecule in a box, at the same cutoff. Structures were converged on r²SCAN+rVV10's own forces, to 0.03 eV/Å unless a doubt says otherwise, by our optimiser, in which a learned potential only chooses the next point. Each energy is then a single point with a search for lower electronic states, magnetic ones included. The values in HSE06-D3(BJ), rev-vdW-DF2, RPBE and ωB97M-V are such single points on r²SCAN+rVV10's structures, and not those methods' own minima or saddles. RPBE has no dispersion term, so can put a state that dispersion binds, as it does a large adsorbed molecule, far too high.", "search": "Each changed surface was searched with the potential PET-MAD-S 1.6, learned from r²SCAN without spin, with D3(BJ) added, in 576 relaxations from random starts, short hot dynamics, ligands placed anew and hops of anions. Only forms in which every ligand is whole and bonded to some metal atom or the new centre, and no other metal atom has moved by over 1.6 Å, were counted. Those counts include a deeper search, from new starts and with more moves of anions, for the surface with 2 B in place of its Zr atom, and 2 Br adsorbed. Molecules' shapes and spins were searched with the learned potential OrbMol-v2. DFT relaxed the lowest one or few of each, and its own lowest is given. A lower form may exist."}, "known_errors": ["This sort of step hasn't been checked against measurements on surfaces.", "A search with twice the effort and another seed led DFT to a form of one of the changed surfaces over 0.1 eV lower in 11 of 46 repeated cases (by up to 1.33 eV). Those repeats were made without any deeper search. On halides, slabs with 1.5 to 2.1 times the atoms changed 12 cases' energies by 0.076 eV on average (2.1% of their mean size), and by at most 0.22. VASP, on the same structures and where it found the same total moments, changed 26 cases' energies by 0.035 eV on average (1.3% of their mean size), and by at most 0.18. A finer k-mesh changed 24 cases' energies by 0.007 eV on average (0.2% of their mean size), and by at most 0.08.", "With two or more ligands on the atom, one search alone can miss a far lower form. ", "Molecules and crystals passed our check of the changes between like cases, against measured or tabulated enthalpies, which include the vibrations that these energies lack. r²SCAN+rVV10's mean errors, with their shares of the enthalpies' mean size, were 0.17 eV (5%) for 19 sublimations of halides, 0.10 eV (9%) for 13 gaseous dimers and adducts, 0.31 eV (33%) for 9 gas reactions that each exchange two to four F for Cl (half of it from InF₃ alone) and 0.33 eV (35%) for 4 reactions that form gaseous acetylacetonates. In the first two groups its values mostly lie above the enthalpies. On r²SCAN+rVV10's structures the four shares were 4, 8, 50 and 52% in HSE06-D3(BJ); 11, 10, 39 and 46% in rev-vdW-DF2; 43, 42, 41 and 53% in RPBE; 4, 5, 35 and 24% in ωB97M-V.", "Energies are electronic ones, extrapolated to no smearing, with no zero-point, thermal or entropy terms and no spin–orbit coupling. They hold for this slab and coverage, and the slab's size wasn't varied for this case.", "These are differences between minima. No barrier was calculated, nor any decomposition of the ligands, and each gas is the one written molecule, though some would condense or form larger ones.", "A conversion counts from the free reagent and the bare surface, so it includes the binding of all that stays. The merely adsorbed reagent may lie far lower, so a negative value doesn't show that the oxide is etched."], "values": [{"quantity": "energy of the conversion", "definition": "[the starting surface] + 2 BBr₃ → [the surface with 2 B in place of its Zr atom, and 2 Br adsorbed] + ZrBr₄", "eV": {"r²SCAN+rVV10": -5.76, "HSE06-D3(BJ)": -5.85, "rev-vdW-DF2": -5.16, "RPBE": -4.0, "ωB97M-V": -5.83}, "agreement": "The 4 methods with dispersion agree on the sign, and span 0.69 eV, or 12% of r²SCAN+rVV10's value. RPBE, without dispersion, has the same sign as r²SCAN+rVV10."}], "notes": ["In the converted surface, 1 of the surface's own O has changed site. That state's energy includes this, on which the methods can differ much."], "states": {"about": "All of these are r²SCAN+rVV10's, unless a key names another method. An atom's number is its place in the cell, and a bonded neighbour is any atom within about 1.3 times the sum of the covalent radii. A slab's gap and edges are those of the whole thin slab at its k-points, surface states and underside included, so they aren't the material's own. Where a molecule has no bound empty level, its LUMO is a state of its box. The dipole is the whole cell's, and is positive where its positive end is on top. Numbers differ from state to state. Positions are those of the reacting atom, its ligands and their bonded neighbours, or of the atoms around a vacancy, with the vacuum along +z.", "each": [{"state": "the starting surface", "formula": "Zr₃₆O₇₂", "bonded_neighbours_Å": {"Zr99": "O106 1.98, O75 2.00, O96 2.13, O78 2.26, O105 2.27, O102 2.28"}, "bonds_that_tie_it_to_the_surface_Å": {"Zr99": [1.98, 2.0, 2.13, 2.26, 2.27, 2.28]}, "bader_charges_e": {"Zr99": 2.65}, "gap_eV": {"r²SCAN+rVV10": 4.17, "HSE06-D3(BJ)": 5.26}, "band_edges_from_the_vacuum_eV": {"r²SCAN+rVV10": {"highest_filled": -6.88, "lowest_empty": -2.71}, "HSE06-D3(BJ)": {"highest_filled": -7.57, "lowest_empty": -2.31}}, "dipole_e_Å": 0.0, "positions_Å": "O75 -0.26 2.79 12.31; O78 -3.07 3.64 12.66; O96 0.11 5.24 13.88; Zr99 -1.19 3.55 13.91; O102 -2.42 1.66 14.27; O105 -2.34 5.45 14.36; O106 0.34 2.67 14.81"}, {"state": "BBr₃", "formula": "BBr₃", "bonded_neighbours_Å": {"B1": "Br4 1.90, Br3 1.90, Br2 1.90"}, "bader_charges_e": {"B1": 1.73, "Br4": -0.58}}, {"state": "the surface with 2 B in place of its Zr atom, and 2 Br adsorbed", "formula": "Zr₃₅B₂O₇₂Br₂", "other_starts_relaxed_by_dft_lie_higher_by_eV": [0.23, 0.23, 0.23, 0.23], "bonded_neighbours_Å": {"B108": "O105 1.45, O101 1.46, O75 1.49, O78 1.53", "B109": "O105 1.33, O96 1.39, O104 1.39, Zr93 2.60"}, "bonds_that_tie_it_to_the_surface_Å": {"B108": [1.45, 1.46, 1.49, 1.53], "B109": [1.33, 1.39, 1.39]}, "ligands'_bonds_to_metal_atoms_Å": ["Br: Br110–Zr84 3.23, Br110–Zr89 2.66", "Br: Br111–Zr83 3.36, Br111–Zr88 2.73, Br111–Zr98 3.11"], "bader_charges_e": {"B108": 2.44, "B109": 2.43, "Br110": -0.66, "Br111": -0.66, "sum over the ligands": -1.31}, "gap_eV": {"r²SCAN+rVV10": 3.63, "HSE06-D3(BJ)": 4.52}, "band_edges_from_the_vacuum_eV": {"r²SCAN+rVV10": {"highest_filled": -7.01, "lowest_empty": -3.39}, "HSE06-D3(BJ)": {"highest_filled": -7.53, "lowest_empty": -3.01}}, "dipole_e_Å": -0.46, "positions_Å": "O75 -0.44 2.39 12.38; O78 -2.73 3.46 12.66; Zr83 -4.81 -1.81 13.39; Zr84 -4.19 5.55 13.45; Zr88 2.15 5.86 13.46; Zr89 -4.24 2.11 13.48; Zr93 -1.04 7.32 13.55; O96 0.17 5.65 14.34; Zr98 -6.82 7.29 13.95; O101 -2.16 1.57 13.92; O104 -2.11 5.65 14.32; O105 -0.89 3.53 14.36; B108 -1.54 2.75 13.32; B109 -0.96 4.86 14.39; Br110 -4.08 3.36 15.82; Br111 2.69 7.08 15.85"}, {"state": "ZrBr₄", "formula": "ZrBr₄", "bonded_neighbours_Å": {"Zr1": "Br4 2.47, Br3 2.47, Br2 2.47, Br5 2.47"}, "bader_charges_e": {"Zr1": 2.18, "Br2": -0.55, "Br3": -0.55, "Br4": -0.55, "Br5": -0.55}, "homo_lumo_gap_eV": {"r²SCAN+rVV10": 4.49, "HSE06-D3(BJ)": 5.26}, "positions_Å": "Zr1 8.51 8.47 7.66; Br2 8.68 9.46 9.92; Br3 9.40 6.17 7.70; Br4 9.83 9.84 6.08; Br5 6.15 8.44 6.95"}]}, "run_times": ["r²SCAN+rVV10 relaxation in our DFT code, with the learned potential PET-MAD choosing the steps, 6 runs (108 to 111 atoms): 32 to 294 s each on 16 vCPUs (AMD EPYC, Intel Xeon).", "r²SCAN+rVV10 single point in our DFT code, with a search for lower electronic states, 6 runs (108 to 111 atoms): 66 to 196 s each on 16 vCPUs (AMD EPYC, Intel Xeon).", "search for low forms with the learned potential PET-MAD and D3(BJ), 3 runs (111 atoms): 2,020 to 3,314 s each on 16 vCPUs (AMD EPYC, Intel Xeon).", "search for low forms with the learned potential PET-MAD and D3(BJ), 2 runs (108 to 111 atoms): 1,792 to 2,085 s each on 32 vCPUs (AMD EPYC, Intel Xeon).", "rev-vdW-DF2 single point in our DFT code, with a search for lower electronic states, 2 runs (108 to 111 atoms): 32 to 46 s each on 16 vCPUs (AMD EPYC).", "RPBE single point in our DFT code, with a search for lower electronic states, 2 runs (108 to 111 atoms): 24 to 125 s each on 16 vCPUs (AMD EPYC, Intel Xeon).", "HSE06-D3(BJ) single point in our DFT code, with a search for lower electronic states (108 atoms): 20 s on one H200.", "ωB97M-V single point in our DFT code, with a search for lower electronic states (108 atoms): 36 s on one H200.", "search for a molecule's low forms with the learned potential OrbMol-v2, 2 runs (4 to 5 atoms): 11 to 12 s each on 8 vCPUs (AMD EPYC).", "r²SCAN+rVV10 relaxation of a molecule in our DFT code, with the learned potential OrbMol-v2 choosing the steps, 2 runs (4 to 5 atoms): 14 to 23 s each on 16 vCPUs (AMD EPYC, Intel Xeon).", "r²SCAN+rVV10 single point of a molecule in our DFT code, with a search for lower electronic states, 2 runs (4 to 5 atoms): 34 to 78 s each on 8 vCPUs (AMD EPYC, Intel Xeon).", "rev-vdW-DF2 single point of a molecule in our DFT code, with a search for lower electronic states, 2 runs (4 to 5 atoms): 21 to 37 s each on 8 vCPUs (AMD EPYC, Intel Xeon).", "RPBE single point of a molecule in our DFT code, with a search for lower electronic states, 2 runs (4 to 5 atoms): 10 to 19 s each on 8 vCPUs (AMD EPYC, Intel Xeon).", "HSE06-D3(BJ) single point of a molecule in our DFT code, with a search for lower electronic states (4 atoms): 11 s on one H200.", "ωB97M-V single point of a molecule in our DFT code, with a search for lower electronic states (4 atoms): 12 s on one H200.", "HSE06-D3(BJ) single point in our DFT code, with a search for lower electronic states (111 atoms): 1,174 s on 16 vCPUs (Intel Xeon).", "ωB97M-V single point in our DFT code, with a search for lower electronic states (111 atoms): 1,720 s on 16 vCPUs (Intel Xeon).", "HSE06-D3(BJ) single point of a molecule in our DFT code, with a search for lower electronic states (5 atoms): 24 s on 16 vCPUs (AMD EPYC).", "ωB97M-V single point of a molecule in our DFT code, with a search for lower electronic states (5 atoms): 110 s on 16 vCPUs (Intel Xeon)."]}